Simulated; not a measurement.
{"formula": "SrPt2Al", "space_group": "R-3m", "property": "relaxed structure and formation energy", "method": {"name": "r²SCAN", "program": "our DFT code", "known_error": "On alloys and other crystals with few anions or none in our tests, it missed measured formation enthalpies by 0.05 eV per atom and volumes by 1.5% on average. Its competing phases and elements may have used any of our builds. Put on one zero, their energies agreed within 0.13 meV per atom in nine of ten, but about one magnetic run in fifty ended in another state."}, "notes": ["A learned potential took the relaxation's first steps, and DFT finished it. No distortion of lower symmetry was looked for, except any that an order of spins or orbitals brings, so the crystal may be unstable against one.", "The values with spin–orbit coupling rest on a further run, with no atom moved. All the others leave it out. In our tests on six compounds, our DFT code and VASP differed by 0.01 eV per atom on average in the coupling's effect on the formation energy.", "The hull is built from a list of measured and predicted phases of these elements, in the same method. Most of those were relaxed by a learned potential and then loosely by DFT, which in a few left the potential's cell as it was.", "In our tests the cohesive energies of 22 transition metals missed by 0.4 eV per atom on average, and a compound carries its elements' errors in proportion.", "The states at the Fermi level are averaged over about 0.1 eV.", "A label such as Sr1 counts that element's sites, in the structure's order.", "The formation energy is relative to fcc Sr (ferromagnetic in r²SCAN, unlike the real metal; the moments lower that metal by about 8 meV per Sr atom), fcc Pt and fcc Al.", "Our list of phases has no other structure of this formula, so none was compared."], "values": {"formation_energy_eV_per_atom": -1.049, "energy_above_hull_meV_per_atom": 6, "cohesive_energy_eV_per_atom": 5.24, "band_gap_eV": 0.0, "states_at_fermi_level_per_eV_per_atom": 0.39, "unenhanced_sommerfeld_coefficient_mJ_per_K2_per_mol_of_atoms": 0.93, "density_g_per_cm3": 10.96, "volume_Å3_per_atom": 19.12, "magnetic_order": "none", "formation_energy_with_spin_orbit_eV_per_atom": -1.021, "band_gap_with_spin_orbit_eV": 0.0, "states_at_fermi_level_with_spin_orbit_per_eV_per_atom": 0.43, "dimensions_of_bonding": 3, "is_polar": false, "nearest_neighbours_Å": {"Pt–Al": 2.53, "Sr–Pt": 3.21, "Sr–Al": 3.31}, "neighbours": {"Sr1": "6 Al at 3.31 Å, 2 Sr at 3.38 Å and 12 Pt at 3.45 Å", "Sr2": "9 Pt (6 at 3.21 and 3 at 3.23 Å), 3 Al at 3.37 Å and 4 Sr (1 at 3.38 and 3 at 3.56 Å)", "Pt": "3 Al (1 at 2.53, 1 at 2.54 and 1 at 2.68 Å), 4 Pt (2 at 2.85 and 2 at 2.87 Å) and 5 Sr (2 at 3.21, 1 at 3.23 and 2 at 3.45 Å)", "Al1": "6 Pt at 2.68 Å and 6 Sr at 3.37 Å [icosahedron]", "Al2": "6 Pt (3 at 2.53 and 3 at 2.54 Å), 3 Sr at 3.31 Å and 3 Al at 3.31 Å"}, "lowest_mixture_of_other_formulas": [{"formula": "SrPt3Al2", "space_group": "P6/mmm", "share_of_atoms": 0.75, "formation_energy_eV_per_atom": -1.106}, {"formula": "SrPt", "space_group": "P6_3/mmc", "share_of_atoms": 0.25, "formation_energy_eV_per_atom": -0.902, "structure_is_by_analogy": true}], "energy_above_that_mixture_meV_per_atom": 6}, "structure": {"cell": {"a": 5.726, "c": 24.248}, "sites": [["Sr", "3a", 0, 0, 0], ["Sr", "6c", 0, 0, 0.1395], ["Pt", "18h", 0.1661, 0.8339, 0.4127], ["Al", "3b", 0, 0, 0.5], ["Al", "6c", 0, 0, 0.3329]], "relaxed_in": "r²SCAN", "before_relaxation": {"source": "a guess, made by putting other elements into another crystal's structure, and relaxing or resizing it with learned potentials", "space_group": "R-3m", "cell": {"a": 5.725, "c": 24.268}, "sites": [["Sr", "3a", 0, 0, 0], ["Sr", "6c", 0, 0, 0.1397], ["Pt", "18h", 0.1665, 0.8335, 0.4132], ["Al", "3b", 0, 0, 0.5], ["Al", "6c", 0, 0, 0.3335]]}}, "notes_on_the_results": {"notes": ["The relaxed crystal is itself among the listed phases, one built by analogy with a form of SrPdPt₂.", "No lower state came from starting with parallel spins."]}, "run_times": {"relaxation_and_ground_state": ["The learned potential PET-MAD, first guess at the structure, which DFT may not use (12 atoms): 11 s on 4 vCPUs (AMD EPYC).", "Our DFT code, r²SCAN single point, 5 runs (12 atoms): from 10 s (196 k-points, light settings) to 19 s (392 k-points) on 4 vCPUs (AMD EPYC), summing to 76 s.", "Our DFT code, r²SCAN relaxation, 2 runs (12 atoms): 10 s (196 k-points, 5 steps) and 17 s (392 k-points, 4 steps) on 16 vCPUs (AMD EPYC).", "Our DFT code, r²SCAN single point with band energies (12 atoms, 196 k-points, bands at 151 k-points): 15 s on 16 vCPUs (AMD EPYC).", "Our DFT code, r²SCAN single point with density of states (12 atoms, 108 k-points, 864-point k-mesh for the density of states): 10 s on 16 vCPUs (AMD EPYC).", "Our DFT code, r²SCAN+SOC single point with density of states (12 atoms, 108 k-points, 864-point k-mesh for the density of states): 24 s on 16 vCPUs (AMD EPYC).", "Together these used 26 vCPU-minutes."]}}